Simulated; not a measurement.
{"formula": "RhGaGe", "space_group": "F-43m", "property": "plasma frequency and Fermi velocity", "method": {"name": "r²SCAN", "program": "The DFT code and BoltzTraP2 26.3.1", "known_error": "In our tests on 28 metals, its plasma frequencies missed the measured ones by 13% in the median and were mostly too high, most of all in the magnets Fe and FeSn, at 1.7 and 2.6 times the measured."}, "notes": ["BoltzTraP2 interpolated the bands from 145 irreducible k-points. The sums over the Fermi surface are at 300 K, without spin–orbit coupling. The plasma frequency is Drude's, unscreened. All electrons are taken to have one mean free path λ, which isn't calculated. Correlations that make electrons heavier are left out."], "values": {"plasma_frequency_eV": 7.43, "rms_fermi_velocity_1e5_m_per_s": 8.0, "resistivity_times_mean_free_path_1e-16_ohm_m2": 7.46}, "structure": {"cell": {"a": 5.866}, "sites": [["Rh", "4a", 0, 0, 0], ["Ga", "4c", 0.25, 0.25, 0.25], ["Ge", "4d", 0.75, 0.75, 0.75]], "relaxed_in": "r²SCAN", "starting_structure": "a calculated one from the Alexandria database"}, "ground_state": {"method": "r²SCAN", "program": "dft", "energy_above_hull_meV_per_atom": 121, "magnetic_order": "none"}, "notes_on_the_results": {"notes": ["On their own k-mesh, these sums have 0.55 states per eV and atom at the Fermi level."]}, "run_times": {"this_property": ["r²SCAN single point with band energies, 3 runs (3 atoms, 1,024 k-points): from 7 s (bands at 56 k-points) to 13 s (bands at 320 k-points) on 4 vCPUs (Intel Xeon), summing to 29 s.", "BoltzTraP2, band interpolation and Boltzmann transport, 2 runs (3 atoms, 3 bands): 8 s (56 irreducible k-points) and 8 s (145 irreducible k-points) on 4 vCPUs (Intel Xeon).", "Together these used 3.0 vCPU-minutes."]}}